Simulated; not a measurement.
{"formula": "Ba6SnNb4O18", "space_group": "R-3m", "property": "lattice thermal conductivity", "of": {"temperature_K": 300}, "method": {"name": "the phonons' Boltzmann equation with three-phonon, four-phonon and isotope scattering, and wave-like tunnelling between branches, on forces from r²SCAN", "program": "The DFT code, phono3py 4.13 and FourPhonon 1.3, with our own scripts for the force constants", "known_error": "In our test of r²SCAN near 300 K on 44 crystals that are bonded in three dimensions, it lay typically 13% above single crystals' measured values and 50% above polycrystals', and one in ten was off by a factor of 2."}, "notes": ["The crystal is taken as perfectly ordered, and any mixing of its elements on one kind of site, as in a solid solution, would usually lower the conductivity, and greatly if their masses differ widely.", "The conductivity is a mean over directions, for the perfect lattice as it is at 0 K, whether or not that survives to this temperature.", "The force constants were fitted to the forces in 50 randomly displaced supercells, with Born charges found by perturbation theory with r²SCAN.", "The strongest bonds set the cubic forces' share, which says little of a loosely held atom.", "The carriers' medians are weighted by the heat that each mode carries, and that of the free path needn't be the product of the other two. These medians follow whichever modes still carry the heat, so more scattering can raise them.", "Branches are counted from the lowest at each wavevector.", "The phonons' mesh has 243 wavevectors, and a listed mode's share of the heat is that of all its equivalent wavevectors together. The modes nearest Γ also stand for the longer waves that the mesh misses, so their shares, and those of the lowest frequencies, depend on the mesh.", "Tunnelling between branches is in the conductivity, and is left out of the shares of the heat and of the medians.", "The grains' walls are taken to scatter every phonon. The values by axis within one grain have the bulk crystal's tunnelling.", "An element's sites are numbered in the order in which the structure lists them.", "Wavevectors q are in the reciprocal axes of the conventional cell.", "The values leave out spin–orbit coupling.", "The remaining notes are on the crystal's structure and ground state.", "In a wide-gap oxide of Ti, V, Nb, Ta, Mo or W, the gap in r²SCAN is typically 0 to 15% below the measured edge of absorption, by our tests."], "values": {"conductivity_W_per_m_K": 2.9, "conductivity_by_axis_W_per_m_K": {"a": 3.3, "b": 3.3, "c": 2.2}, "isotopically_pure_conductivity_W_per_m_K": 2.9, "conductivity_in_100_nm_grains_W_per_m_K": 2.2, "conductivity_by_axis_within_one_100_nm_grain_W_per_m_K": {"a": 2.6, "b": 2.6, "c": 1.6}, "frequency_below_which_heat_is_carried_in_100_nm_grains_cm-1": {"50%": 63, "90%": 306}, "percent_of_heat_by_the_lowest_three_branches_in_100_nm_grains": 44, "lattice_thermal_diffusivity_mm2_per_s": 1.2, "isochoric_heat_capacity_MJ_per_m3_K": 2.34, "heat_carriers": {"median_free_path_nm": 26, "median_speed_km_per_s": 2.7, "median_lifetime_ps": 9.0, "percent_of_heat_capacity_that_carries_half_the_heat": 0.52}, "frequency_below_which_heat_is_carried_cm-1": {"50%": 50, "90%": 257}, "percent_of_heat_by_frequency_cm-1": {"0 to 50": 50, "50 to 100": 24, "100 to 150": 7, "150 to 200": 7, "200 to 250": 2, "250 to 300": 2, "300 to 350": 4, "over 350": 4}, "percent_of_heat_by_branch": {"1": 17, "2": 22, "3": 17, "4": 7, "5": 5, "6": 2, "7 to 87": 30}, "modes_that_carry_the_most_heat": [{"branch": 3, "at": "q = (1/9, 0, 0)", "equivalent_wavevectors": 6, "frequency_cm-1": 44, "speed_km_per_s": 5.7, "lifetime_ps": 16, "percent_of_heat": 9.2}, {"branch": 2, "at": "q = (1/9, 0, 0)", "equivalent_wavevectors": 6, "frequency_cm-1": 25, "speed_km_per_s": 3.3, "lifetime_ps": 29, "percent_of_heat": 5.7}, {"branch": 1, "at": "q = (1/9, 0, 0)", "equivalent_wavevectors": 6, "frequency_cm-1": 23, "speed_km_per_s": 3.3, "lifetime_ps": 27, "percent_of_heat": 5.2}, {"branch": 3, "at": "q = (0, 0, 1)", "equivalent_wavevectors": 2, "frequency_cm-1": 42, "speed_km_per_s": 4.9, "lifetime_ps": 24, "percent_of_heat": 4.3}, {"branch": 2, "at": "q = (0, 1/9, 1)", "equivalent_wavevectors": 6, "frequency_cm-1": 34, "speed_km_per_s": 2.9, "lifetime_ps": 30, "percent_of_heat": 4.2}, {"branch": 1, "at": "q = (1/9, 0, 1)", "equivalent_wavevectors": 6, "frequency_cm-1": 34, "speed_km_per_s": 2.8, "lifetime_ps": 24, "percent_of_heat": 3.3}, {"branch": 2, "at": "q = (1/9, 0, 1)", "equivalent_wavevectors": 6, "frequency_cm-1": 38, "speed_km_per_s": 3.2, "lifetime_ps": 16, "percent_of_heat": 2.9}, {"branch": 5, "at": "q = (0, 1/9, 1)", "equivalent_wavevectors": 6, "frequency_cm-1": 61, "speed_km_per_s": 4.7, "lifetime_ps": 7.2, "percent_of_heat": 2.7}], "heat_capacity_weighted_anharmonic_linewidth_percent_of_frequency": 2.3, "cubic_forces_at_classical_thermal_displacements_percent_of_harmonic": 16, "four_phonon_percent_of_heat_carrying_phonons_scattering": 13, "tunnelling_percent_of_conductivity": 18}, "structure": {"cell": {"a": 5.816, "c": 42.607}, "sites": [["Ba", "6c", 0, 0, 0.086], ["Ba", "6c", 0, 0, 0.1864], ["Ba", "6c", 0, 0, 0.3614], ["Sn", "3a", 0, 0, 0], ["Nb", "6c", 0, 0, 0.2762], ["Nb", "6c", 0, 0, 0.4492], ["O", "18h", 0.1635, 0.8365, 0.6944], ["O", "18h", 0.1636, 0.8364, 0.2521], ["O", "18h", 0.1634, 0.8366, 0.5313]], "relaxed_in": "r²SCAN", "starting_structure": "a calculated one from the Materials Cloud three-dimensional crystals database, as copied in the data set Massive Atomic Diversity"}, "ground_state": {"method": "r²SCAN", "program": "dft", "energy_above_hull_meV_per_atom": 0, "magnetic_order": "none"}, "notes_on_the_results": {"notes": ["The conductivity would be 14% higher without four-phonon scattering, and 1% lower in the relaxation-time approximation.", "Our own correction for the longest sound waves, which phono3py's mesh samples poorly, gives 15% of the conductivity.", "Tunnelling isn't calculated again for the mean values without four-phonon scattering, with one isotope of each element and in grains, but is held at 0.51 W/(m K).", "By the fitted force constants, the lowest optical mode at Γ is 61 cm⁻¹, moving the atoms mostly perpendicular to c, with 77% of its kinetic energy on Ba (55% on Ba2 and 22% on Ba3); and the lowest mode of the waves that double the cell, at q = (0, 0, 3/2), is 30 cm⁻¹, moving the atoms mostly perpendicular to c, with 47% of its kinetic energy on Ba (30% on Ba3 and 16% on Ba1), 21% on Nb (15% on Nb1), 20% on O and 12% on Sn. Under 40 cm⁻¹ the fit can be off by tens of cm⁻¹, and can hide a weak instability.", "A separate calculation of its harmonic spectrum, by frozen waves, found no imaginary mode at its own wavevectors."]}, "run_times": {"this_property": ["Drawing of randomly displaced supercells: 3 s on 4 vCPUs (Intel Xeon).", "r²SCAN single point, 54 runs: from 12 s (87 atoms, 3 k-points) to 47 s (145 atoms, 6 k-points) on 16 vCPUs, summing to 22 min.", "r²SCAN DFPT permittivity and Born charges with their ground state (29 atoms, 32 k-points, further k-points of its own for the field's response): 41 s on 16 vCPUs (AMD EPYC).", "phono3py and FourPhonon, phonon Boltzmann transport with three-phonon scattering and randomly sampled four-phonon processes, after a fit of force constants to given forces (29 atoms, 243 three-phonon q-points): 8.6 min on 16 vCPUs (Intel Xeon).", "Together these used 8.4 vCPU-hours."]}}